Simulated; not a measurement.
{"formula": "Ag2SnF7", "space_group": "C2/c", "property": "electronic permittivity and Born charges", "method": {"name": "HSE06 perturbation theory, with the ions held, on the structure from r²SCAN, in its magnetic order", "program": "dft", "known_error": "In our tests of HSE06 on 15 magnetic insulators, beside four in which it gave no value or didn't finish, the electronic permittivity was typically 6% from the measured one, and no crystal's mean error was much over 10%, except in two compounds of Eu, whose values were 20 and 51% too high, but no tested crystal had a moment on a 4d or 5d metal."}, "notes": ["The indices and the reflectance, at normal incidence, hold well below the gap and above the vibrations, and the polarisability is by Clausius and Mossotti's relation. A single permittivity is a mean over directions, and the single index and the reflectance follow from the mean electronic permittivity. The principal indices are listed lowest first, and the birefringence is their spread.", "Tensors have x along a and y in the plane of a and b, and a Born tensor is that of the atom at its site's listed position, with a row for each direction of the field. An element's sites are numbered in the structure's order.", "The structure's stability wasn't tested in HSE06.", "The values leave out spin–orbit coupling.", "The remaining notes are on the crystal's structure and ground state.", "r²SCAN can choose the wrong magnetic order, or give one to a crystal that really has none."], "caution": "Some of these results are doubtful; see the notes after them.", "structure": {"cell": {"a": 11.772, "b": 6.48, "c": 8.548, "beta": 124.18}, "sites": [["Ag", "8f", 0.1929, 0.0708, 0.2923], ["Sn", "4e", 0, 0.6336, 0.25], ["F", "4e", 0, 0.9729, 0.25], ["F", "8f", 0.1423, 0.2989, 0.0184], ["F", "8f", 0.1311, 0.3923, 0.3306], ["F", "8f", 0.1192, 0.2778, 0.6569]], "relaxed_in": "r²SCAN", "starting_structure": "a calculated one from the Alexandria database"}, "values": {"electronic_permittivity": 5.39, "refractive_index": 2.32, "principal_refractive_indices": [1.567, 1.719, 3.278], "birefringence": 1.711, "reflectance_below_the_gap": 0.158, "electronic_polarisability_Å3_per_formula_unit": 19.1, "electronic_permittivity_tensor": [[10.5, 0, 1.33], [0, 2.95, 0], [1.33, 0, 2.68]], "born_charges_e": [{"site": "Ag", "mean": 1.63, "tensor": [[1.22, 0.93, 0.47], [0.27, 2.05, 0], [-0.03, -0.01, 1.61]]}, {"site": "Sn", "mean": 4.5, "tensor": [[5.31, 0, -0.55], [0, 4.36, 0], [0.47, 0, 3.82]]}, {"site": "F1", "mean": 0.75, "tensor": [[4.0, 0, 0.86], [0, -1.36, 0], [0.67, 0, -0.39]]}, {"site": "F2", "mean": -1.39, "tensor": [[-1.55, -1.09, -0.49], [-0.08, -1.0, 0.11], [-0.28, -0.06, -1.63]]}, {"site": "F3", "mean": -0.94, "tensor": [[-0.4, -1.4, -0.46], [0.42, -1.43, 0.14], [0.06, -0.28, -0.99]]}, {"site": "F4", "mean": -1.92, "tensor": [[-3.91, -1.64, 0.33], [0, -1.12, 0.07], [-0.32, -0.17, -0.71]]}]}, "ground_state": {"method": "r²SCAN", "program": "dft", "energy_above_hull_meV_per_atom": 28, "magnetic_order": "ferromagnetic", "kind_of_order_is_decided_in_this_method": false}, "notes_on_the_results": {"notes": ["For one entry of the Born tensor of the site F1, r²SCAN gives 1.55 e and HSE06 gives 4.00 e. So large a difference is rare in our runs, and either calculation's Born charges may be far off, as may any figure that rests on them.", "Where the gap without exact exchange is narrow or closed, as it is here, HSE06's electronic permittivity can be far off.", "The remaining notes are on the crystal's structure and ground state.", "The magnetic order is undecided, since the lowest states are too close to rank with confidence.", "The gap depends on the order: in r²SCAN and on the same k-points, another state, with opposed spins and no net moment, has a gap that is 0.06 eV wider.", "Without a U, the gap in r²SCAN of a compound with moments on an open d shell can be several times too narrow."]}, "run_times": {"this_property": ["HSE06 single point (20 atoms, 36 k-points, spin-polarised): 43 s on 16 vCPUs (AMD EPYC).", "HSE06 DFPT permittivity and Born charges with their ground state (20 atoms, 36 k-points, further k-points of its own for the field's response, spin-polarised): 18 min on 32 vCPUs (Intel Xeon).", "Together these used 9.6 vCPU-hours."]}}